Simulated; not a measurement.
{"formula": "Cs4SnCl6", "space_group": "R-3c", "property": "orbital make-up of the electronic states", "method": {"name": "r²SCAN+rVV10, with Löwdin's projections of the states", "program": "our DFT code", "known_error": "In our tests on 61 crystals, our DFT code and VASP agreed within 0.05 eV on a centre and 1 point on a share nine times in ten, but another choice of orbitals often changes a share by 10 to 60% of itself, and typically moves a centre by 0.1 eV, or by 0.3 for an early metal's d and 0.7 for a metal's p."}, "notes": ["Our DFT code projects the states on free atoms' orbitals, made orthogonal by Löwdin's method, and our own script averages over energy, so counts and shares are approximate.", "A shell's centre is the mean energy of the middle 80% of its filled states, over all its element's atoms, and its marks are the means around their 10% and 90% points. Its count includes its share of the bonds, so a formally empty shell has one too.", "Energies are from the valence-band top, and states are counted down to −17 eV. A shell may have gaps between its marks, so its centre is a mean and needn't be a level. Weight in a distant band can pull a mark far out, and the centre too.", "The shares of the highest filled and the lowest empty state are means over any states that are degenerate with them. Those within 0.3 eV can differ, since a flatter band nearby can outweigh that state.", "The rest of the states lies in shells that aren't named, such as most elements' outer s, or in no orbital, as between the atoms. Most metals' empty p shells aren't projected on, so their neighbours' counts and shares take in part of that weight.", "The empty d shell of Cs isn't projected on, so the other atoms' shares take in part of that weight.", "These states are calculated without spin–orbit coupling, which would split Cs 5p and Sn 5p.", "The remaining notes are on the crystal's structure and ground state.", "The gap of a halide in r²SCAN+rVV10 is typically 25 to 35% too narrow, by our tests."], "values": {"filled_shells": {"Cs 5p": {"electrons_per_atom": 6.0, "centre_eV": -7.37, "lower_mark_eV": -7.6, "upper_mark_eV": -7.1}, "Sn 5s": {"electrons_per_atom": 1.9, "centre_eV": -4.44, "lower_mark_eV": -6.9, "upper_mark_eV": 0.0}, "Sn 5p": {"electrons_per_atom": 1.4, "centre_eV": null, "lower_mark_eV": null, "upper_mark_eV": -3.0}, "Cl 3p": {"electrons_per_atom": 5.7, "centre_eV": -2.16, "lower_mark_eV": -3.4, "upper_mark_eV": -1.6}}, "shares_within_0.3_eV_of_the_valence_band_top_percent": {"Cl 3p": 65, "Sn 5s": 30, "the rest": 4}, "shares_within_0.3_eV_of_the_conduction_band_bottom_percent": {"Sn 5p": 60, "Cl 3p": 13, "the rest": 27}, "shares_of_the_highest_filled_state_percent": {"Cl 3p": 66, "Sn 5s": 32, "the rest": 2}, "shares_of_the_lowest_empty_state_percent": {"Sn 5p": 58, "Cl 3p": 11, "the rest": 31}}, "structure": {"cell": {"a": 12.987, "c": 16.548}, "sites": [["Cs", "6a", 0, 0, 0.25], ["Cs", "18e", 0.3731, 0, 0.25], ["Sn", "6b", 0, 0, 0], ["Cl", "36f", 0.0269, 0.1908, 0.3999]], "relaxed_in": "r²SCAN+rVV10", "starting_structure": "a calculated one from the Alexandria database"}, "ground_state": {"method": "r²SCAN+rVV10", "program": "our DFT code", "energy_above_hull_meV_per_atom": 10, "magnetic_order": "none"}, "notes_on_the_results": {"notes": ["Part of Sn 5p lies far down, among the s bands, which pull its lower mark down to −14.4 eV, and can pull its centre too, which comes out at −4.70 eV, so neither is given as a value.", "The highest energy at which Cs 5p holds most of the states is −7.17 eV, and the next band begins 1.00 eV above that."]}, "run_times": {"this_property": ["Our DFT code, r²SCAN+rVV10 single point with density of states (22 atoms, 3×3×3 k-mesh, 6×6×6 k-mesh for the density of states): 91 s on 16 vCPUs (Intel Xeon)."]}}